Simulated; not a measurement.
{"formula": "Y6NiTe2", "space_group": "P-62m", "property": "plasma frequency and Fermi velocity", "method": {"name": "r²SCAN+rVV10", "program": "The DFT code and BoltzTraP2 26.3.1", "known_error": "In our tests on 28 metals, its plasma frequencies missed the measured ones by 13% in the median and were mostly too high, most of all in the magnets Fe and FeSn, at 1.7 and 2.6 times the measured."}, "notes": ["BoltzTraP2 interpolated the bands from 567 irreducible k-points. The sums over the Fermi surface are at 300 K, without spin–orbit coupling. The plasma frequency is Drude's, unscreened. All electrons are taken to have one mean free path λ, which isn't calculated. Correlations that make electrons heavier are left out.", "These are the figures of the magnetic order that is given, and can change much with that order."], "caution": "The crystal's structure or ground state is in some doubt; see the notes after the results.", "values": {"plasma_frequency_eV": 1.74, "rms_fermi_velocity_1e5_m_per_s": 2.21, "resistivity_times_mean_free_path_1e-16_ohm_m2": 38.7, "lowest_plasma_frequency_eV": 0.9, "highest_plasma_frequency_eV": 2.73, "resistivity_times_mean_free_path_along_best_axis_1e-16_ohm_m2": 16.7, "resistivity_times_mean_free_path_along_worst_axis_1e-16_ohm_m2": 113}, "structure": {"cell": {"a": 8.362, "c": 3.929}, "sites": [["Y", "3f", 0.4036, 0, 0], ["Y", "3g", 0.763, 0, 0.5], ["Ni", "1a", 0, 0, 0], ["Te", "2d", "1/3", "2/3", 0.5]], "relaxed_in": "r²SCAN+rVV10", "starting_structure": "a calculated one from the Alexandria database"}, "ground_state": {"method": "r²SCAN+rVV10", "program": "dft", "energy_above_hull_meV_per_atom": 16, "magnetic_order": "antiferromagnetic", "kind_of_order_is_decided_in_this_method": false}, "notes_on_the_results": {"notes": ["The plasma frequency is 0.90 eV in the ab plane and 2.73 along c, with a root mean square of 1.74. On their own k-mesh, these sums have 0.63 states per eV and atom at the Fermi level.", "The resistivity times λ is 113 × 10⁻¹⁶ Ω m² in the ab plane and 16.7 along c, with a harmonic mean of 38.7.", "The remaining notes are on the crystal's structure and ground state.", "The magnetic order is undecided, since the lowest states are too close to rank with confidence. DFT often gives a metal weak moments that the real one lacks, so this one's may not be real.", "In its magnetic order, a distortion strains the crystal by up to 0.3% and shifts atoms by up to 0.02 Å, which is averaged out in the structure that is given."]}, "run_times": {"this_property": ["r²SCAN+rVV10 single point with band energies, 8 runs (18 atoms, 234 k-points, spin-polarised): from 1.7 min (bands at 42 k-points) to 3.8 min (bands at 320 k-points) on 16 vCPUs (AMD EPYC), summing to 22 min.", "BoltzTraP2, band interpolation and Boltzmann transport, 4 runs (18 atoms, 26 bands): from 4 s (42 irreducible k-points) to 5 s (567 irreducible k-points) on 4 vCPUs (AMD EPYC), summing to 17 s.", "Together these used 5.9 vCPU-hours."]}}